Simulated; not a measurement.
{"formula": "Fe2(CO3)3", "space_group": "R3", "property": "relaxed structure and formation energy", "method": {"name": "r²SCAN+U (U = 2.5 eV on Fe)", "program": "dft", "known_error": "On oxides and halides with a U in our tests, it missed measured formation enthalpies by 0.03 eV per atom and volumes by 1% on average. Its competing phases and elements may have used any of our builds. Put on one zero, their energies agreed within 0.13 meV per atom in nine of ten, but about one magnetic run in fifty ended in another state."}, "notes": ["A learned potential took the relaxation's first steps, and DFT finished it. No distortion of lower symmetry was looked for, except any that an order of spins or orbitals brings, so the crystal may be unstable against one.", "The hull is built from a list of measured and predicted phases of these elements, in the same method. Most of those were relaxed by a learned potential and then loosely by DFT, which in a few left the potential's cell as it was.", "The energies of the metals with a U, and of O₂, F₂ and Cl₂, each have a shift that is fitted to measured formation enthalpies.", "A label such as Fe1 counts that element's sites, in the structure's order.", "The formation energy is relative to Fe's fitted energy, graphite and O₂'s fitted energy.", "Its gap is called direct or indirect in the zone of the magnetic cell, which is twice as large as the crystal's primitive cell and folds its bands.", "In our tests on oxides, the gap in r²SCAN with a U missed measured ones by 0.5 eV on average, and was about as often too wide as too narrow.", "r²SCAN+U can choose the wrong magnetic order, or give one to a crystal that really has none."], "values": {"formation_energy_eV_per_atom": -1.494, "energy_above_hull_meV_per_atom": 55, "band_gap_eV": 2.35, "gap_is_direct": true, "least_direct_gap_eV": 2.35, "density_g_per_cm3": 2.91, "volume_Å3_per_atom": 11.89, "magnetic_order": "antiferromagnetic", "kind_of_order_is_decided_in_this_method": true, "net_moment_μB_per_formula_unit": 0.0, "dimensions_of_bonding": 3, "is_polar": true, "nearest_neighbours_Å": {"C–O": 1.25, "Fe–O": 1.92}, "neighbours": {"Fe1": "9 O (3 at 2.03, 3 at 2.20 and 3 at 2.64 Å)", "Fe2": "6 O at 1.92 to 2.16 Å [FeO₆ octahedron, uneven bonds, angles 77 to 110°]", "C1 and C2": "3 O at 1.25 to 1.31 Å", "O1 and O5": "1 C at 1.30 to 1.31 Å and 2 Fe at 2.09 to 2.20 Å", "O2, O4 and O6": "1 C at 1.25 to 1.28 Å and 1 Fe at 1.92 to 2.03 Å (C–O–Fe 107 to 134°)", "O3": "1 C at 1.29 Å and 2 Fe at 1.99 and 2.64 Å"}, "shortest_distances_of_other_pairs_Å": {"Fe–C": 2.69, "Fe–Fe": 3.47}, "lowest_mixture_of_other_formulas": [{"formula": "CO2", "space_group": "Pa-3", "share_of_atoms": 0.643, "formation_energy_eV_per_atom": -1.463, "structure_is_from": "the Materials Project"}, {"formula": "Fe2O3", "space_group": "R-3c", "share_of_atoms": 0.357, "formation_energy_eV_per_atom": -1.703, "structure_is_from": "the Materials Project"}], "energy_above_that_mixture_meV_per_atom": 55}, "structure": {"cell": {"a": 12.268, "c": 7.663}, "sites": [["Fe", "3a", 0, 0, 0], ["Fe", "9b", 0.0417, 0.4584, 0.8715], ["C", "9b", 0.005, 0.2003, 0.8493], ["C", "9b", 0.1812, 0.1304, 0.3294], ["O", "9b", 0.053, 0.3733, 0.4257], ["O", "9b", 0.0516, 0.8176, 0.3251], ["O", "9b", 0.0888, 0.5184, 0.6264], ["O", "9b", 0.1476, 0.0639, 0.8316], ["O", "9b", 0.1508, 0.0567, 0.1941], ["O", "9b", 0.2106, 0.0949, 0.4694]], "relaxed_in": "r²SCAN+U (U = 2.5 eV on Fe)", "before_relaxation": {"source": "a calculated one from the Materials Project", "space_group": "R3", "cell": {"a": 12.432, "c": 7.778}, "sites": [["Fe", "3a", 0, 0, 0], ["Fe", "9b", 0.0433, 0.457, 0.8745], ["C", "9b", 0.0071, 0.2005, 0.8531], ["C", "9b", 0.1835, 0.1342, 0.3333], ["O", "9b", 0.0501, 0.3779, 0.4284], ["O", "9b", 0.056, 0.8211, 0.3356], ["O", "9b", 0.0927, 0.5213, 0.6342], ["O", "9b", 0.1483, 0.0632, 0.833], ["O", "9b", 0.1528, 0.0595, 0.1985], ["O", "9b", 0.2139, 0.0948, 0.4693]]}}, "notes_on_the_results": {"notes": ["Through its 9 O, Fe1 shares edges with 3 Fe and 3 C, and corners with 3 C. Through its 6 O, Fe2 shares an edge with 1 Fe, and corners with 2 Fe (Fe–O–Fe 111°) and 6 C. Through its 3 O, C1 shares an edge with 1 Fe, and corners with 3 Fe. Through its 3 O, C2 shares corners with 4 Fe.", "No other structure of this formula was found to lie lower.", "Occupations of the d shells' natural orbitals, out of 1 for each spin, with U = 2.5 eV on Fe: Fe1, majority 1.00 × 2, 0.99 × 3 and minority 0.25 × 2, 0.09 × 2, 0.07; Fe2, majority 1.00 × 2, 0.99 × 3 and minority 0.24, 0.23, 0.13, 0.10, 0.06."]}, "run_times": {"relaxation_and_ground_state": ["The learned potential PET-OMat, first guess at the structure, which DFT may not use (28 atoms): 21 s on 4 vCPUs (AMD EPYC).", "r²SCAN+U single point, 5 runs (28 atoms, spin-polarised): from 16 s (3×3×3 k-mesh, light settings) to 24 s (32 k-points, light settings) on 4 vCPUs (AMD EPYC), summing to 1.7 min.", "r²SCAN+U single point, 11 runs (spin-polarised): from 10 s (56 atoms, 16 k-points, light settings) to 31 s (56 atoms, 54 k-points) on 16 vCPUs (AMD EPYC), summing to 3.1 min.", "r²SCAN+U relaxation, 2 runs (3×3×3 k-mesh, spin-polarised): 17 s (28 atoms, 6 steps) and 27 s (56 atoms, 5 steps) on 16 vCPUs (AMD EPYC).", "r²SCAN+U single point (28 atoms, 3×3×3 k-mesh, light settings): 23 s on 4 vCPUs (AMD EPYC).", "r²SCAN+U single point with band energies, 2 runs (56 atoms, 54 k-points, spin-polarised): 57 s (bands at 21 k-points) and 85 s (bands at 40 k-points) on 16 vCPUs (AMD EPYC).", "Together these used 1.8 vCPU-hours."]}}